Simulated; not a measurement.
{"formula": "ZrRu3B2", "space_group": "P6/mmm", "property": "a calculation that gave no result", "of": {"calculation": "the spins' linear response", "settings": {"transition": "Néel", "functional": "r2SCAN"}}, "method": {"name": "the spins' linear response, for the crystal as relaxed in r²SCAN", "program": "dft"}, "caution": "The crystal's structure or ground state is in some doubt; see the notes after the results.", "structure": {"cell": {"a": 5.415, "c": 2.969}, "sites": [["Zr", "1a", 0, 0, 0], ["Ru", "3g", 0.5, 0, 0.5], ["B", "2c", "1/3", "2/3", 0]], "relaxed_in": "r²SCAN", "starting_structure": "a calculated one from the Alexandria database"}, "ground_state": {"method": "r²SCAN", "program": "dft", "energy_above_hull_meV_per_atom": 51, "magnetic_order": "antiferromagnetic", "kind_of_order_is_decided_in_this_method": false}, "notes_on_the_results": {"notes": ["The calculation in r²SCAN gave no ordering temperature. In this calculation the moments die, so there is nothing to couple.", "The remaining notes are on the crystal's structure and ground state.", "The magnetic order is undecided, since the lowest states are too close to rank with confidence. DFT often gives a metal weak moments that the real one lacks, so this one's may not be real."]}, "run_times": {"this_calculation": ["r²SCAN single point (12 atoms, 135 k-points, spin-polarised, light settings): 13 s on 4 vCPUs (AMD EPYC)."]}}